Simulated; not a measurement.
{"formula": "NbNiIrAl", "space_group": "I-4m2", "property": "magnetocrystalline anisotropy and orbital moments", "method": {"name": "r²SCAN with spin–orbit coupling, in the projected form, by second variation, summed by tetrahedra", "program": "dft", "known_error": "On 20 ferromagnetic metals in our tests, given their measured structures and orders, it had the measured easy direction for 16 and the anisotropy constant within a factor of two for 10, but another order can reverse its sign. r²SCAN has no unique form for spins that can tilt. On 60 random magnets with small cells, in the DFT code but with smearing, older PAW data and coarser k-meshes, the spin–orbit part in its multicollinear form, which we trust less, differed from the projected form's by a median of 21%, and had the other sign for 6. In the projected form, second variation came within 10% of self-consistent runs for 56 of the 58 of those that had both."}, "notes": ["With so heavy an element, second variation can be a third off a self-consistent result.", "The anisotropy is for 0 K, and includes the dipolar energy. We haven't tested the orbital moments against measurements.", "The remaining notes are on the crystal's structure and ground state.", "r²SCAN can give a metal moments that are too large, or that the real one lacks, and can choose the wrong order."], "structure": {"cell": {"a": 4.077, "c": 6.885}, "sites": [["Nb", "2a", 0, 0, 0], ["Ni", "2c", 0, 0.5, 0.25], ["Ir", "2d", 0, 0.5, 0.75], ["Al", "2b", 0, 0, 0.5]], "relaxed_in": "r²SCAN", "starting_structure": "a calculated one from the Alexandria database"}, "values": {"anisotropy_constant_MJ_per_m3": -0.13, "anisotropy_energy_meV_per_magnetic_atom": -0.047, "easy_plane_at_right_angles_to": "c", "direction_is_clear_of_the_k_point_error": true, "field_that_turns_it_out_of_the_plane_T": 1.6, "spin_magnetisation_T": 0.21, "orbital_moments_μB": {"spins along c": {"Nb": 0.009, "Ni": 0.034, "Ir": 0.026}, "spins along [110]": {"Nb": -0.006, "Ni": 0.025, "Ir": 0.003}}}, "ground_state": {"method": "r²SCAN", "program": "dft", "energy_above_hull_meV_per_atom": 56, "magnetic_order": "ferromagnetic"}, "notes_on_the_results": {"notes": ["Spin–orbit coupling is added to the collinear state by second variation. In r²SCAN the spin moments within atomic spheres are Nb 0.18, Ni 0.68, Ir 0.13 μB.", "The spins lie in the plane at right angles to c. Along c they cost 0.047 meV per magnetic atom more, so K = −0.132 MJ/m³, to within about 0.040 from the k-points and how they are summed.", "In meV per magnetic atom, the energy along [110] less that along c is made of −0.076 from spin–orbit coupling in second variation with smearing, +0.028 from removing the smearing and +0.000 from the dipolar fields between the atoms (without a sample's shape). Half the change in each element's spin–orbit energy is Nb −0.016, Ni −0.004, Ir −0.028, Al −0.001. That splits what two elements cause together equally between them, and would add up to the first part if second order were exact. Here the shares add up to −0.049, which is far from it, so they are at best a rough guide to which element causes the anisotropy.", "Orbital moments are means over a site's atoms, projected on orthogonalised (Löwdin) atomic orbitals, in second variation, and positive where parallel to the atom's spin.", "As a magnet it has no easy axis, and so no magnetic hardness.", "The dipolar part is summed over the spin density of the run without spin–orbit coupling. It leaves out each atom's field on itself, taking an atom to be all the points that lie nearest to it.", "In its projected form, r²SCAN sees the spin density only along the direction that is being tested, so a tilt of the spins away from that direction has no exchange field.", "The finest k-mesh has 19,683 points. The directions' energies are summed on it by tetrahedra, which have no smearing but converge more slowly with the k-mesh. The density, the spin and orbital moments and the elements' shares have a Gaussian smearing of 0.1 eV. The PAW data and the cutoff, of 627 eV, are the defaults of the DFT code."]}, "run_times": {"this_property": ["r²SCAN single point (4 atoms, 9×9×9 k-mesh, spin-polarised): 33 s on 4 vCPUs (Intel Xeon).", "NumPy and SciPy, dipolar sum over the spin density: 3 s on 4 vCPUs (Intel Xeon).", "r²SCAN single point with force-theorem magnetic anisotropy, continued from the converged state, 2 runs (4 atoms, 9×9×9 k-mesh, spin-polarised): 4.1 min (18×18×18 k-mesh for the non-self-consistent bands) and 8.6 min (27×27×27 k-mesh for the non-self-consistent bands) on 4 vCPUs (Intel Xeon).", "Together these used 53 vCPU-minutes."]}}